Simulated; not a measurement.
{"formula": "BaAlSi4O3N5", "space_group": "Cmc2_1", "property": "lattice thermal conductivity", "of": {"temperature_K": 600}, "method": {"name": "the phonons' Boltzmann equation with three-phonon, four-phonon and isotope scattering, and wave-like tunnelling between branches, on forces from r²SCAN", "program": "The DFT code, phono3py 4.13 and FourPhonon 1.3, with our own scripts for the force constants", "known_error": "In our test of r²SCAN near 300 K on 7 crystals with such strongly damped phonons, it was typically a factor of 1.4 from the measured value, and mostly too low."}, "notes": ["The crystal is taken as perfectly ordered, and any mixing of its elements on one kind of site, as in a solid solution, would usually lower the conductivity, and greatly if their masses differ widely.", "The conductivity is a mean over directions, for the perfect lattice as it is at 0 K, whether or not that survives to this temperature.", "The force constants were fitted to the forces in 70 randomly displaced supercells, with Born charges found by perturbation theory with r²SCAN.", "The strongest bonds set the cubic forces' share, which says little of a loosely held atom.", "The carriers' medians are weighted by the heat that each mode carries, and that of the free path needn't be the product of the other two. These medians follow whichever modes still carry the heat, so more scattering can raise them.", "Branches are counted from the lowest at each wavevector.", "The phonons' mesh has 210 wavevectors, and a listed mode's share of the heat is that of all its equivalent wavevectors together. The modes nearest Γ also stand for the longer waves that the mesh misses, so their shares, and those of the lowest frequencies, depend on the mesh. The four-phonon rates are sampled at random, so the lifetime and share of a mode that is scattered mostly that way can be far off.", "Tunnelling between branches is in the conductivity, and is left out of the shares of the heat and of the medians.", "An element's sites are numbered in the order in which the structure lists them.", "Wavevectors q are in the reciprocal axes of the conventional cell.", "The remaining notes are on the crystal's structure and ground state.", "The gap in r²SCAN is typically 20 to 30% too narrow, by our tests."], "caution": "Some of these results are doubtful; see the notes after them.", "structure": {"cell": {"a": 5.631, "b": 13.701, "c": 9.377}, "sites": [["Ba", "4a", 0, 0.0274, 0], ["Al", "4a", 0, 0.4714, 0.2712], ["Si", "4a", 0, 0.2891, 0.0607], ["Si", "4a", 0, 0.2976, 0.5029], ["Si", "8b", 0.2488, 0.3279, 0.7826], ["O", "4a", 0, 0.4, 0.1165], ["O", "8b", 0.2471, 0.4468, 0.7622], ["N", "4a", 0, 0.1999, 0.3788], ["N", "4a", 0, 0.2908, 0.875], ["N", "4a", 0, 0.4076, 0.4349], ["N", "8b", 0.2484, 0.2235, 0.1139]], "relaxed_in": "r²SCAN", "starting_structure": "a calculated one from the Open Quantum Materials Database"}, "values": {"conductivity_W_per_m_K": 2.2, "conductivity_by_axis_W_per_m_K": {"a": 2.9, "b": 1.6, "c": 2.0}, "isotopically_pure_conductivity_W_per_m_K": 2.2, "conductivity_in_100_nm_grains_W_per_m_K": 2.1, "conductivity_by_axis_within_one_100_nm_grain_W_per_m_K": {"a": 2.8, "b": 1.6, "c": 2.0}, "frequency_below_which_heat_is_carried_in_100_nm_grains_cm-1": {"50%": 318, "90%": 648}, "percent_of_heat_by_the_lowest_three_branches_in_100_nm_grains": 9, "lattice_thermal_diffusivity_mm2_per_s": 0.8, "isochoric_heat_capacity_MJ_per_m3_K": 2.72, "heat_carriers": {"median_free_path_nm": 1.5, "median_speed_km_per_s": 2.3, "median_lifetime_ps": 0.68, "percent_of_heat_capacity_that_carries_half_the_heat": 8.9}, "frequency_below_which_heat_is_carried_cm-1": {"50%": 308, "90%": 645}, "percent_of_heat_by_frequency_cm-1": {"0 to 100": 19, "100 to 200": 12, "200 to 300": 18, "300 to 400": 12, "400 to 500": 16, "500 to 600": 8, "600 to 700": 8, "700 to 800": 2, "over 800": 5}, "percent_of_heat_by_branch": {"1": 2, "2": 5, "3": 5, "4": 3, "5": 2, "6": 2, "7 to 84": 81}, "modes_that_carry_the_most_heat": [{"branch": 2, "at": "q = (0, 0, 1/5)", "equivalent_wavevectors": 2, "frequency_cm-1": 35, "speed_km_per_s": 4.3, "lifetime_ps": 9.4, "percent_of_heat": 2.3}, {"branch": 3, "at": "q = (0, 1/3, 0)", "equivalent_wavevectors": 2, "frequency_cm-1": 39, "speed_km_per_s": 3.8, "lifetime_ps": 9.0, "percent_of_heat": 2.1}, {"branch": 3, "at": "q = (0, 1/3, 1/5)", "equivalent_wavevectors": 4, "frequency_cm-1": 44, "speed_km_per_s": 3.0, "lifetime_ps": 7.8, "percent_of_heat": 1.9}, {"branch": 4, "at": "q = (0, 1/3, 0)", "equivalent_wavevectors": 2, "frequency_cm-1": 56, "speed_km_per_s": 4.3, "lifetime_ps": 4.9, "percent_of_heat": 1.4}, {"branch": 2, "at": "q = (1/7, 0, 0)", "equivalent_wavevectors": 2, "frequency_cm-1": 41, "speed_km_per_s": 3.6, "lifetime_ps": 5.7, "percent_of_heat": 1.3}, {"branch": 1, "at": "q = (1/7, 0, 0)", "equivalent_wavevectors": 2, "frequency_cm-1": 29, "speed_km_per_s": 3.1, "lifetime_ps": 5.2, "percent_of_heat": 0.9}, {"branch": 12, "at": "q = (1/7, 1/3, 1/5)", "equivalent_wavevectors": 8, "frequency_cm-1": 153, "speed_km_per_s": 6.0, "lifetime_ps": 0.48, "percent_of_heat": 0.6}, {"branch": 5, "at": "q = (1/7, 0, 0)", "equivalent_wavevectors": 2, "frequency_cm-1": 65, "speed_km_per_s": 4.3, "lifetime_ps": 1.8, "percent_of_heat": 0.6}], "heat_capacity_weighted_anharmonic_linewidth_percent_of_frequency": 4.4, "cubic_forces_at_classical_thermal_displacements_percent_of_harmonic": 17, "four_phonon_percent_of_heat_carrying_phonons_scattering": 18, "tunnelling_percent_of_conductivity": 40}, "ground_state": {"method": "r²SCAN", "program": "dft", "energy_above_hull_meV_per_atom": 40, "magnetic_order": "none"}, "notes_on_the_results": {"notes": ["The conductivity would be 16% higher without four-phonon scattering, and unchanged in the relaxation-time approximation.", "Our own correction for the longest sound waves, which phono3py's mesh samples poorly, gives 3% of the conductivity.", "The grains' walls are taken to scatter every phonon. The conductivity in grains includes 0.87 W/(m K) of tunnelling, which was calculated again with the walls' scattering added to the modes' widths. The values by axis within one grain include tunnelling.", "Tunnelling isn't calculated again for the mean values without four-phonon scattering and with one isotope of each element, but is held at 0.87 W/(m K).", "By the fitted force constants, the lowest optical mode at Γ is 42 cm⁻¹, moving the atoms mostly along a, with 85% of its kinetic energy on Ba; and the lowest mode of the waves that double the cell, at q = (1/2, 1/2, 0), is 38 cm⁻¹, with 69% of its kinetic energy on Ba and 16% on O (13% on O1). Under 40 cm⁻¹ the fit can be off by tens of cm⁻¹, and can hide a weak instability. A mode can be low because its atoms are heavy, so these shares needn't show which atom is held most loosely.", "At 600 K its phonons are strongly damped. Heat then also shifts their frequencies, which is left out, and can change the value by a third or more.", "A separate calculation of its harmonic spectrum, by frozen waves, found no imaginary mode at its own wavevectors."]}, "run_times": {"this_property": ["Drawing of randomly displaced supercells: 3 s on 4 vCPUs (AMD EPYC).", "r²SCAN single point, 74 runs: from 8 s (84 atoms, 3 k-points) to 28 s (140 atoms, 6 k-points) on 16 vCPUs (AMD EPYC), summing to 19 min.", "r²SCAN DFPT permittivity and Born charges with their ground state (28 atoms, 45 k-points, further k-points of its own for the field's response): 31 s on 16 vCPUs (AMD EPYC).", "phono3py and FourPhonon, phonon Boltzmann transport with three-phonon scattering and randomly sampled four-phonon processes, after a fit of force constants to given forces (28 atoms, 210 three-phonon q-points): 7.5 min on 16 vCPUs (Intel Xeon).", "Together these used 7.2 vCPU-hours."]}}